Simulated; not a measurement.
{"series": "The residual resistivity of CoAl (CsCl type) with Co on sites of Al", "what_changes": "their number", "about": "These values are gathered from the members' own records, and the series may have further members that aren't given here. A pair of members is compared in the methods that have both. The methods disagree on it if two put it in opposite orders, each by more than any stated margin, and it's otherwise too close to tell if one is within that margin. Signs are counted likewise. A percentage is null where the mean size is within the margin. Agreement between methods doesn't show that they're right.", "quantities": [{"quantity": "the residual resistivity, in µΩ·cm", "methods_and_checks": ["The Kubo–Greenwood formula on plane-wave DFT in VASP, with our own extrapolation from an added scattering rate η to none, in three random supercells of about 200 sites, with their atoms at rest after relaxations by a learned potential and then PBEsol. The cells' scatter leaves a value unsure by several per cent or more, in all the methods alike, so close members' order is unsure. We didn't calculate whether a crystal would hold so much disorder. We compared about 680 of our results with about 3 defects for each 100 sites, in PBEsol, with the dilute limit by another method and program, which they needn't match exactly. In hosts with ample carriers, about 530 defects with no spin gave a median of 0.99 times that limit, with four fifths between 0.78 and 1.22 times, and all between 0.3 and 2.5. Another 70 weak scatterers, whose limit is under 5 µΩ·cm, gave 0.8 to 2.3 times, and 34 that were run with spin 0.2 to 1.9. In semimetals and other hosts with few carriers, 46 gave 0.1 to 3.3 times. That leaves out the cases that we call unresolved and ten whose guests lay in another place, and no larger amount was compared. The functionals share these errors, so their spread is no bound on them. This method narrowly passed its lab check on crystals. r²SCAN (or PBEsol, for three with moments) was off by a factor of 1.32 on average, where our limit for passing is 1.35, against the measured residual resistivities of 21 crystals with 2 to 26% of vacancies or solutes. It gave 0.6 to 1.3 times the measured value, but 3.5 times for one nitride whose perfect crystal is unstable. It put in the right order all ten pairs that differ only in amount, and whose measured values differ by over 20%. None had interstitials or exchanged atoms, and none was of NiAl, TiN, Ru, Mo, Rh or Ir."], "members": [{"member": "2.8 for each 100 of all its sites, which is 6% of its Al sites", "note": "In PBEsol and LDA a higher range of η moves the value by over 20%. Its moments began parallel, and its electrons' spins never flip. Unaligned moments or spin–orbit coupling could raise the value, perhaps severalfold, as in r²SCAN one spin conducts 7 times as well as the other. r²SCAN tends to overestimate metals' moments.", "PBEsol": 65.4, "r²SCAN": 79.7, "LDA": 76.1}, {"member": "6.1 for each 100 of all its sites, which is 12% of its Al sites", "note": "In LDA a higher range of η moves the value by over 20%. Its moments began parallel, and its electrons' spins never flip. Unaligned moments or spin–orbit coupling could raise the value, perhaps severalfold, as in r²SCAN one spin conducts 9 times as well as the other. r²SCAN tends to overestimate metals' moments.", "PBEsol": 90.4, "r²SCAN": 89.6, "LDA": 96.7}, {"member": "11.8 for each 100 of all its sites, which is 24% of its Al sites", "note": "Its moments began parallel, and its electrons' spins never flip. Unaligned moments or spin–orbit coupling could raise the value, perhaps severalfold, as in PBEsol one spin conducts 9 times as well as the other. r²SCAN tends to overestimate metals' moments. The methods differ by over 30%.", "PBEsol": 80.6, "r²SCAN": 49.6, "LDA": 104.0}], "agreement": {"margin": 2.0, "all methods": {"on_each_member's_sign": {"agree": 3, "disagree": 0}, "on_each_pair's_order": {"agree": 1, "disagree": 2}}, "r²SCAN against PBEsol": {"on_each_member's_sign": {"agree": 3, "disagree": 0}, "on_each_pair's_order": {"agree": 2, "disagree": 1}, "mean_difference": -5.83, "mean_absolute_difference_as_percent_of_the_mean_size": 19.5, "mean_absolute_difference_in_changes_between_members_as_percent_of_their_mean_size": 181.2}, "LDA against PBEsol": {"on_each_member's_sign": {"agree": 3, "disagree": 0}, "on_each_pair's_order": {"agree": 2, "disagree": 1}, "mean_difference": 13.5, "mean_absolute_difference_as_percent_of_the_mean_size": 17.1, "mean_absolute_difference_in_changes_between_members_as_percent_of_their_mean_size": 68.4}}}]}